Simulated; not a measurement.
{"formula": "Cr4Zn2CN", "space_group": "P-3m1", "property": "magnetic ground state among collinear orders", "method": {"name": "r²SCAN", "program": "dft", "known_error": "On metals of V to Ni other than oxides and halides in our tests, it told rightly whether a magnet has a net moment or is an antiferromagnet in 82 of 96, made strong magnets' net moments 14% too large on average, and gave moments to 13 of 22 that have no magnetic order. Its competing phases and elements may have used any of our builds. Put on one zero, their energies agreed within 0.13 meV per atom in nine of ten, but about one magnetic run in fifty ended in another state."}, "notes": ["The moments are spins alone, and a site's is that within a sphere whose radius is about 0.4 of its atom's shortest bond.", "A label such as Cr1 counts that element's sites, in the structure's order.", "Plain r²SCAN's moments in the antiferromagnetic metals that we tested were about right where the measured ones are large, but 1 to 2 μB too high where those are about 2 μB or less. Plain r²SCAN also gives moments, small or large, to many metals that have no magnetic order.", "r²SCAN puts the magnetic metals Cr, Fe and Co too low in energy beside many of their compounds, so this crystal's energy above the hull may be too high."], "caution": "Some of these results are doubtful; see the notes after them.", "structure": {"cell": {"a": 2.838, "c": 13.189}, "sites": [["Cr", "2d", "1/3", "2/3", 0.0829], ["Cr", "2d", "1/3", "2/3", 0.4104], ["Zn", "2d", "1/3", "2/3", 0.7548], ["C", "1a", 0, 0, 0], ["N", "1b", 0, 0, 0.5]], "relaxed_in": "r²SCAN", "starting_structure": "a calculated one from the Open Quantum Materials Database"}, "values": {"magnetic_order": "antiferromagnetic", "kind_of_order_is_decided_in_this_method": false, "net_moment_μB_per_formula_unit": 0.0, "site_moments_μB": {"Cr1": [1.47, -1.47], "Cr2": [2.27, -2.27], "C": [0.11, -0.11]}, "list_of_orders": [{"order": "the ground state's order (spins opposed in 2/3 of the Cr1–Cr1 pairs at 2.73 Å, 2/3 of the Cr2–Cr2 pairs at 2.84 Å, 1/3 at 2.88 Å, all at 4.04 Å and none of the Cr1–Cr2 pairs at 4.32 Å)", "energy_meV_per_magnetic_atom": -160}, {"order": "spins opposed in 2/3 of the Cr1–Cr1 pairs at 2.73 Å, 2/3 of the Cr2–Cr2 pairs at 2.84 Å, 2/3 at 2.88 Å, none at 4.04 Å and none of the Cr1–Cr2 pairs at 4.32 Å", "energy_meV_per_magnetic_atom": -149}, {"order": "spins opposed in 2/3 of the Cr1–Cr1 pairs at 2.73 Å, 2/3 of the Cr2–Cr2 pairs at 2.84 Å, 1/3 at 2.88 Å, all at 4.04 Å and all of the Cr1–Cr2 pairs at 4.32 Å", "energy_meV_per_magnetic_atom": -139}, {"order": "parallel spins", "energy_meV_per_magnetic_atom": 0}]}, "ground_state": {"method": "r²SCAN", "program": "dft", "energy_above_hull_meV_per_atom": 92}, "notes_on_the_results": {"notes": ["By their coarse meshes of k-points, the list's energies can be several meV off.", "The magnetic order is undecided, since the lowest states are too close to rank with confidence. One of them has a net moment of 1.3 μB per formula unit, and the values are for another. Spins are opposed in 2/3 of the Cr1–Cr1 pairs at 2.73 Å and in 2/3 at 2.84 Å. The pairs that N bridges at over 140° are Cr–N–Cr at 4.04 Å (180°), all opposed.", "This is the lowest state found from 33 collinear starts. The list's distances and energies, per Cr, are from rougher runs with fewer k-points, on one structure close to the final one. With the two compared states relaxed and with the full k-points, this state lies 159 meV per Cr below parallel spins. The list leaves out further states, from −117 up.", "In its magnetic order, a distortion strains the crystal by up to 0.5% and shifts atoms by up to 0.07 Å, which is averaged out in the structure that is given. Before that averaging, Cr2 has 3 N (2 at 1.99 and 1 at 2.07 Å)."]}}